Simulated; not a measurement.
{"what": "The passage of one Mo atom through monolayer 1H-TaS₂ with two S vacancies, one in each face and as close as they can be.", "series": ["Metals through monolayer 1H-TaS₂ with two S vacancies, one in each face and as close as they can be (the metal changes)", "Mo through openings in monolayer 1H-TaS₂ (the opening changes)", "Mo through sheets with two chalcogen vacancies, one in each face and as close as they can be (the sheet changes)"], "method": "Plane-wave PAW DFT in our DFT code, with a smooth cutoff about 450 eV, Gaussian smearing of 0.1 eV, a dipole correction and a search for lower electronic states at each minimum and top. Structures, and every value that names no other method, are from rev-vdW-DF2 on a shifted 2×2 k-mesh, at its own lattice constant. The values of r²SCAN+rVV10, RPBE are single points at those structures, and not their own minima or saddles. RPBE has no dispersion. In our tests r²SCAN+rVV10 made cells of this sheet magnetic with no guest, which is probably false and makes that method's values noisy. Each value under energies includes the change that rev-vdW-DF2 gave on a shifted 4×4 k-mesh. The periodic cell is neutral, with one guest, and the sheet free-standing, with no substrate, metal film or field. Energies are static, with no zero-point or thermal terms, and with collinear spin and no spin–orbit coupling.", "search": "The learned potential PET-MAD-S 1.6 proposed the structures: it dropped the atom on up to ten spots of each face (or of one, where they're alike) and put it at 16 random places in the sheet, all within 2.5 Å of the defect's middle, and relaxed 14 ways through, of which 2 had their minima relaxed in DFT. The minima and tops given here were then relaxed in rev-vdW-DF2, with every atom free and the cell fixed, the tops by a climbing elastic band. The atom was also dropped into the widest channel in rev-vdW-DF2 itself. The path is the lowest over all those hops, which may be joined through copies by symmetry. Hops that looked far lower than the highest weren't climbed. No path was tried on which the atom stays behind in place of one of the sheet's, so a lower route may exist.", "lab_check": "The barriers are unchecked, as we found no measured one for a metal's passage through a known opening. Against related measurements, mostly on supported sheets or bulk crystals, r²SCAN+rVV10 missed two of our marks. Taking a top under the free atom's energy plus 0.3 eV as passable, it gave 4 of 5 reported outcomes (3 of them inferred with DFT's help), but not the only one that was blocked, Au at bilayer silica. For K on graphene it gave a binding 46% (0.46 eV) stronger, and a height just over 7% lower, than those on graphite, against marks of 25% and 7%. It met our marks on 6 bond lengths in graphene's holes (1.2% off on average; 4 are EXAFS fits of N-doped carbon powders) and on adatoms' sites and magnetism (5 of 6 right, but not Co's site).", "known_errors": "The search can miss a lower path or minimum. A second one, with other random starts and twice the effort, moved 5 of 58 random cases' barriers by over 0.1 eV: one down by 0.4 eV (53%), and four up by 8 to 14%. Another learned potential led DFT to a barrier over 0.1 eV lower in 2 of 27 (by 4 to 5%), and to such a deeper minimum in 1 of 28 (by 7% of its binding). Cells about twice as large moved 10 barriers by 0.05 eV on average (1.5% of their mean, but 45% of the smallest), and their binding energies by up to 7%, though the cases that depend most on the k-mesh weren't among them. In 4 cases VASP, on the same structures, differed by up to 0.02 eV in the barrier (at most 8%) and up to 0.13 eV in the binding energy (29% of that one).", "definitions": "A minimum counts if the guest has pulled none of the sheet's atoms from its place and lies within 3.3 Å of the defect's axis, or else only where no other was found. A landing is the lowest such one that an atom dropped from that side relaxed into, which can lie within the sheet, or at which the proposed paths stopped at over 2.1 Å from the middle on that side, if the way from there has the same top. A barrier is the path's top over that landing, so it leaves out the energy to get away again afterwards. The binding energy is the free atom's and the empty sheet's, less that of the deepest minimum that counts, which needn't lie on the path. A height is over the sheet's middle plane, as that lies about the atom. The solid metal is bcc Mo.", "empty_sheet": {"cell": "Ta16S30", "unstrained_lattice_constant_A": 3.325, "faces_are_alike": true, "widest_straight_channel_radius_to_the_nuclei_A": 1.89, "cell_moment_muB": {"rev-vdW-DF2": 0.0, "r²SCAN+rVV10": 0.36, "RPBE": 0.0}, "work_function_of_the_upper_face_eV": 5.96, "about": "This is the lowest form that was found from starts near the plain cut. One whose atoms have hopped to other sites could be lower.", "largest_move_as_the_opening_relaxed_A": 0.08}, "free_atom_moment_muB": {"rev-vdW-DF2": 6.0, "r²SCAN+rVV10": 6.0, "RPBE": 6.0}, "energies": {"barrier_from_above_eV": {"rev-vdW-DF2": 2.26, "r²SCAN+rVV10": 2.56, "RPBE": 2.51}, "binding_energy_eV": {"rev-vdW-DF2": 5.66, "r²SCAN+rVV10": 4.92, "RPBE": 4.5}, "top_over_the_free_atom_eV": {"rev-vdW-DF2": -3.4, "r²SCAN+rVV10": -2.36, "RPBE": -1.99}, "deepest_minimum_over_the_solid_metal_eV": {"rev-vdW-DF2": 1.1}, "top_over_the_solid_metal_eV": {"rev-vdW-DF2": 3.37}, "deepest_minimum_over_an_adatom_on_the_perfect_sheet_eV": {"rev-vdW-DF2": -0.64, "r²SCAN+rVV10": -1.1, "RPBE": -0.66}, "top_over_an_adatom_on_the_perfect_sheet_eV": {"rev-vdW-DF2": 1.62, "r²SCAN+rVV10": 1.45, "RPBE": 1.85}}, "agreement": {"barrier_from_above": "The 3 functionals span 0.30 eV (13% of rev-vdW-DF2's value), and agree on the sign.", "binding_energy": "The 3 functionals span 1.16 eV (20% of rev-vdW-DF2's value), and agree on the sign.", "top_over_the_free_atom": "The 3 functionals span 1.41 eV (41% of rev-vdW-DF2's value), and agree on the sign."}, "rates": {"about": "log₁₀ of the passages a second of an atom at the upper landing, by Arrhenius's law with an assumed, and not calculated, attempt frequency of 10¹³ per second. It leaves out getting away on the far side, and the atom's leaving by easier ways.", "at_100_C": {"rev-vdW-DF2": -17.5, "r²SCAN+rVV10": -21.6, "RPBE": -20.9, "spread_in_decades": 4.1}, "at_400_C": {"rev-vdW-DF2": -3.9, "r²SCAN+rVV10": -6.2, "RPBE": -5.8, "spread_in_decades": 2.2}}, "landing_from_above": {"height_A": 1.48, "nearest_neighbours_A": {"S": [2.43, 2.61, 2.73], "Ta": [2.5, 2.68, 2.9, 3.36]}, "guest_hirshfeld_moment_muB": 0.25, "guest_bader_charge_e": 0.14, "largest_move_of_a_sheet_atom_A": 0.71, "cell_moment_muB": {"rev-vdW-DF2": 0.57, "r²SCAN+rVV10": 0.14, "RPBE": 0.74}, "work_function_of_the_upper_face_eV": 5.71}, "top_of_the_path": {"height_A": -0.0, "nearest_neighbours_A": {"Ta": [2.4, 2.4, 2.87, 3.04], "S": [2.51, 2.52]}, "guest_hirshfeld_moment_muB": 0.0, "guest_bader_charge_e": 0.01, "largest_move_of_a_sheet_atom_A": 1.1, "cell_moment_muB": {"rev-vdW-DF2": 0.0, "r²SCAN+rVV10": 1.29, "RPBE": 0.0}, "work_function_of_the_upper_face_eV": 5.77, "energy_of_bending_the_sheet_alone_eV": 2.52}, "path": {"about": "From above to below, in rev-vdW-DF2, without the finer mesh. Energies count from the landing from above, and the images' include the smearing's entropy.", "steps": [{"minimum_eV": 0.0, "height_A": 1.48, "nearest_neighbours_A": {"S": [2.43, 2.61, 2.73], "Ta": [2.5, 2.68, 2.9, 3.36]}}, {"hop": "climbed", "top_eV": 0.04, "images_height_A": [1.48, 1.52, 1.52, 1.53, 1.51], "images_eV": [0.0, 0.03, 0.04, 0.03, 0.01], "images_cell_moment_muB": [0.6, 0.0, 0.0, 0.0, 0.0]}, {"minimum_eV": 0.01, "height_A": 1.51, "nearest_neighbours_A": {"S": [2.43, 2.58], "Ta": [2.51, 2.66, 2.94, 3.33]}}, {"hop": "climbed", "top_eV": 2.28, "images_height_A": [1.51, 1.51, 1.26, 1.1, 0.71, -0.0, -0.87, -1.05, -1.51], "images_eV": [0.01, 0.01, 0.83, 1.31, 1.68, 2.29, 1.55, 1.37, 0.01], "images_cell_moment_muB": [0, 0, 0, 0, 0, 0, 0, 0, 0]}, {"minimum_eV": 0.01, "height_A": -1.51, "nearest_neighbours_A": {"S": [2.43, 2.58], "Ta": [2.51, 2.66, 2.94, 3.33]}}, {"hop": "a copy of another by symmetry", "top_eV": 0.04, "images_height_A": [-1.51, -1.53, -1.52, -1.52, -1.48], "images_eV": [0.01, 0.03, 0.04, 0.03, 0.0], "images_cell_moment_muB": [0.0, 0.0, 0.0, 0.0, 0.6]}, {"minimum_eV": 0.0, "height_A": -1.48, "nearest_neighbours_A": {"S": [2.43, 2.61, 2.73], "Ta": [2.5, 2.68, 2.9, 3.36]}}], "crosses_this_far_from_the_axis_A": 0.9}, "structures": {"about": "Cartesian positions in Å, from rev-vdW-DF2, of the guest and of 24 of the sheet's atoms about its way.", "cell": [[13.302, 0.0, 0.0], [-6.651, 11.52, 0.0], [0.0, 0.0, 17.0]], "empty": ["Ta -1.70 0.98 0.00", "Ta -3.27 3.82 0.00", "S -1.63 2.81 1.59", "S -1.63 2.81 -1.59", "Ta 1.66 -4.81 0.00", "Ta 0.00 -1.87 0.00", "S 1.60 -2.83 1.56", "S 1.60 -2.83 -1.56", "Ta 1.62 0.94 0.00", "S 3.25 0.03 1.56", "S 3.25 0.03 -1.56", "Ta -0.02 3.83 0.00", "S 1.65 2.81 1.55", "S 1.65 2.81 -1.55", "Ta 3.28 -1.90 0.00", "S -4.97 -2.89 1.58", "S -4.97 -2.89 -1.58", "Ta -4.94 0.92 0.00", "S -3.25 0.01 1.59", "S -3.25 0.01 -1.59", "Ta -1.70 -4.82 0.00", "Ta -3.33 -1.90 0.00", "S -1.61 -2.83 1.55", "S -1.61 -2.83 -1.55"], "landing_from_above": ["Mo -0.49 -0.77 1.36", "Ta -1.70 1.08 -0.15", "Ta -3.35 3.88 0.00", "S -1.66 2.88 1.52", "S -1.64 2.98 -1.63", "Ta 1.59 -4.78 -0.06", "Ta -0.07 -2.31 -0.56", "S 1.48 -2.66 1.45", "S 1.89 -2.86 -1.76", "Ta 1.57 0.95 0.25", "S 3.28 0.00 1.70", "S 3.20 0.05 -1.41", "Ta 0.03 3.87 0.03", "S 1.62 2.87 1.69", "S 1.61 2.75 -1.46", "Ta 3.35 -1.89 0.04", "S -4.91 -2.87 1.56", "S -5.03 -2.88 -1.53", "Ta -4.86 0.94 0.06", "S -2.99 -0.06 1.63", "S -3.28 0.01 -1.64", "Ta -1.64 -4.85 -0.10", "Ta -3.31 -1.89 -0.07", "S -1.64 -2.91 1.43", "S -1.89 -3.00 -1.87"], "top_of_the_path": ["Mo -0.79 -0.46 -0.01", "Ta -2.12 1.33 0.90", "Ta -3.36 3.89 0.17", "S -1.62 3.28 2.07", "S -1.61 2.77 -1.14", "Ta 1.69 -4.85 -0.18", "Ta 0.10 -2.50 -0.90", "S 1.60 -2.78 1.14", "S 2.04 -3.04 -2.07", "Ta 1.69 0.98 0.00", "S 3.27 -0.07 1.47", "S 3.24 0.05 -1.66", "Ta 0.04 3.94 0.22", "S 1.66 2.78 1.66", "S 1.57 2.86 -1.47", "Ta 3.44 -1.94 -0.22", "S -5.02 -2.90 1.58", "S -5.03 -2.89 -1.58", "Ta -5.01 0.97 0.11", "S -3.60 -0.17 1.90", "S -2.92 0.05 -1.25", "Ta -1.67 -4.82 -0.11", "Ta -3.43 -1.98 0.00", "S -1.42 -2.55 1.24", "S -1.95 -3.03 -1.90"]}, "run_times": ["relaxation with rev-vdW-DF2 in our DFT code (3 atoms): 9 s on 8 vCPUs (AMD EPYC).", "starting structures, relaxed by the learned potential PET-MAD-S 1.6 (46 atoms): 27 s on 4 vCPUs (AMD EPYC).", "rev-vdW-DF2 relaxations in our DFT code, with searches for lower electronic states, 20 runs (46 to 47 atoms): 79 to 660 s each on 16 vCPUs (AMD EPYC).", "a search for resting places and paths, by the learned potential PET-MAD-S 1.6 (47 atoms): 558 s on 8 vCPUs (AMD EPYC).", "rev-vdW-DF2 climbing elastic band in our DFT code, with a search for lower electronic states at its top, 3 runs (47 atoms): 583 to 1,060 s each on 16 vCPUs (AMD EPYC, Intel Xeon).", "single points in our DFT code, with searches for lower electronic states, by rev-vdW-DF2, r²SCAN+rVV10, RPBE, 4 runs (1 to 47 atoms): 28 to 1,959 s each on 16 vCPUs (AMD EPYC).", "single points in our DFT code, with searches for lower electronic states, by rev-vdW-DF2 (46 atoms): 112 s on 16 vCPUs (AMD EPYC).", "rev-vdW-DF2 relaxation of the solid metal in our DFT code (1 atoms): 11 s on 8 vCPUs (AMD EPYC)."]}